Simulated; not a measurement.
{"formula": "C10H12Br4O", "space_group": "P2_1", "property": "spin–orbit splittings at the band edges", "method": {"name": "r²SCAN with spin–orbit coupling", "program": "dft", "known_error": "In our tests on 11 semiconductors with no atom heavier than tellurium, r²SCAN's split-off energies were typically 5% under the measured ones (in Carrier and Wei, arXiv:cond-mat/0403409), while its gaps are usually too narrow, and its spin splittings have had only one test against measurement (Sakano et al., arXiv:1205.3005)."}, "notes": ["The bands, and so the gap, were made self-consistent with spin–orbit coupling, with no atom moved.", "Coordinates of k are in the reciprocal axes of the conventional cell.", "The remaining notes are on the crystal's structure and ground state.", "In a crystal of molecules, the gap in r²SCAN+rVV10 was typically 35 to 45% narrower than by G₀W₀ in our tests."], "structure": {"cell": {"a": 8.777, "b": 7.578, "c": 9.447, "beta": 91.77}, "sites": [["C", "2a", 0.0099, 0, 0.1272], ["C", "2a", 0.1109, 0.0338, 0.3762], ["C", "2a", 0.1283, 0.0116, 0.2181], ["C", "2a", 0.1566, 0.2269, 0.4121], ["C", "2a", 0.2502, 0.9339, 0.4331], ["C", "2a", 0.299, 0.0228, 0.188], ["C", "2a", 0.3322, 0.2267, 0.3989], ["C", "2a", 0.3397, 0.186, 0.1001], ["C", "2a", 0.3667, 0.0401, 0.3441], ["C", "2a", 0.3664, 0.8646, 0.1099], ["H", "2a", 0.0018, 0.9934, 0.4162], ["H", "2a", 0.0978, 0.3173, 0.339], ["H", "2a", 0.1244, 0.2586, 0.5198], ["H", "2a", 0.3205, 0.1586, -0.0122], ["H", "2a", 0.2731, 0.3026, 0.1251], ["H", "2a", 0.3063, 0.8469, 0.0081], ["H", "2a", 0.3621, 0.7409, 0.1675], ["H", "2a", 0.3743, 0.3265, 0.3273], ["H", "2a", 0.3896, 0.2468, 0.5016], ["H", "2a", 0.4295, 0.5557, 0.5726], ["H", "2a", 0.4609, 0.215, 0.1174], ["H", "2a", 0.4854, 0.894, 0.0898], ["O", "2a", 0.4814, 0.4899, 0.6478], ["Br", "2a", 0.0269, 0.9985, 0.9283], ["Br", "2a", 0.1939, 0.4931, 0.813], ["Br", "2a", 0.2323, 0.6787, 0.3998], ["Br", "2a", 0.2845, 0.9583, 0.639]], "relaxed_in": "r²SCAN+rVV10", "starting_structure": "a measured one from the Crystallography Open Database"}, "values": {"r²SCAN_gap_without_the_coupling_eV": 3.49, "r²SCAN_gap_with_the_coupling_eV": 3.48, "valence_top_at": "zone-boundary point k = (0.5, 0, 0)", "conduction_bottom_at": "near k = (0.25, 0.48, 0.35)", "valence_spin_splitting_meV": 0, "valence_spin_splitting_coefficient_α_eV_Å": "under 0.05", "conduction_spin_splitting_meV": 4}, "ground_state": {"method": "r²SCAN+rVV10", "program": "dft", "energy_above_hull_meV_per_atom": 188, "magnetic_order": "none"}, "notes_on_the_results": {"notes": ["Without the coupling, neither edge is a threefold level that lies clear of the other bands, so no split-off energy is given.", "Spins at the valence edge: the band's two branches lie within 1 meV of each other. Near the zone-boundary point k = (0.5, 0, 0) they have no splitting that is linear in k, or one with a coefficient under 0.05 eV Å. The fit gives about 0.027, which is too small to be resolved here.", "Spins at the conduction edge: the band's two branches lie 4.3 meV apart. The edge is a valley away from the k-points at which time reversal makes them meet, so it has no linear coefficient."]}, "run_times": {"this_property": ["r²SCAN single point, 2 runs (54 atoms): 17 s (3×3×3 k-mesh) and 26 s (75 k-points) on 16 vCPUs (Intel Xeon).", "r²SCAN single point with band energies, 4 runs (54 atoms, 3×3×3 k-mesh): from 28 s (bands at 15 k-points) to 62 s (bands at 70 k-points) on 16 vCPUs (Intel Xeon), summing to 2.7 min.", "r²SCAN+SOC single point with band energies (54 atoms, 3×3×3 k-mesh, with a search for the band edges over many further k-points): 3.7 min on 16 vCPUs (Intel Xeon).", "Together these used 1.9 vCPU-hours."]}}